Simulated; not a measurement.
{"property": "binding of a point defect to a dislocation", "host": "GaAs", "host_structure": "zinc-blende", "dislocation": "Lomer edge dislocation", "burgers_vector": "1/2⟨110⟩, 4.01 Å long", "line": "⟨110⟩", "glide_plane": "{001}", "core": "Ga core", "form": "5/7 ring (rings as seen along the line)", "defect": "Be in place of Ga", "series": ["Substitutes for Ga, and its vacancy, at the Lomer edge dislocation (Ga core) in GaAs, by defect", "Be in place of Ga at the dislocations of GaAs, by dislocation"], "definition": "The defect's energy in the perfect crystal less that at its best place found at the core, each over the same cell without it, so that a positive value means attraction. The defect is defined by the atoms added and removed, and may take any shape. The main value has the Fermi level 47% of the way up each method's own gap, which is about as near to the middle as the clean cores stay neutral in HSE06, and on each side the charge that HSE06 makes stable there, among those found. The cores' own bands keep their filling.", "cell": "A periodic cell of 560 atoms, 16.0 Å long along the line, has two straight dislocations of opposite sign. Each lies 20 Å from the nearest other, and the cell was strained to cancel its mean stress, except along the line. The two cores are chemically unlike, and can carry opposite charges, which shifts each one's electrostatic potential. One dislocation takes the defect.", "method": "Plane-wave PAW DFT in our DFT code, at 0 K, with no vibrations or spin–orbit coupling. Every run has a cutoff of 330 eV (the middle of its fade, and below the program's default for many elements), with our DFT code's larger frozen core for As, and Gaussian smearing of 0.01 eV. r²SCAN relaxed the structures, at its own lattice. The values in HSE06 and a dielectric-dependent r²SCAN hybrid (8.6% exact exchange, which is 1/ε∞ in r²SCAN) are single points on those. Each supercell's energy follows our DFT code's search for lower electronic states, magnetic ones included. The reference is a perfect supercell of 576 atoms with the same length along the line. Forces are under 0.02 eV/Å, at the k-point (¼, ¼, ¼). Charged cells have Kumagai and Oba's correction, with r²SCAN's static permittivity (a mean of 13.7), and the two cells are aligned by the potential at the atoms farthest from the cores. A charge counts only where our own test finds its carriers bound to the defect, and not spread through the cell or along a core. A carrier that only a hybrid's own relaxation would trap is missed.", "search": "At the core the learned potential PET-MAD made 54 relaxations, from unlike sites and from random leaps. At each charge of the main search another learned potential relaxed 34 starts. DFT relaxed 19 structures: the lowest of those and some sites picked for their strain or bonding, and at other charges its own lowest and some with a bond opened. The perfect crystal was searched likewise, with 3 in DFT.", "known_errors": "This kind of calculation missed its small check against measurements. In Si, r²SCAN binds neutral O 44% and neutral B 90% more strongly than measured, and neutral Au 53% more weakly, though measurements average over sites. A weaker check of sites, mostly against images of nitride alloys, passed with 9 of 10: in eight cases in GaN, AlN and diamond (four from one experiment) r²SCAN puts the solute on the observed side of the core, as its size alone would, and in GaN it picks the dislocation that gathers more Al, but not the one that gathers more Mg. Binding energies in other hosts, and the charge levels, are unchecked. In 15 repeats, a cell with 1.8 times the atoms changed r²SCAN's binding by 0.025 eV (3%) on average, and by up to 0.08 eV (20%) for a charged dopant in GaAs. In 5, a longer line changed it by 0.016 eV (1%) on average. In 29 random cases, two searches from different seeds, one twice as wide and neither with exchanges of atoms, gave main values within 0.05 eV in 25. For a vacancy and an interstitial in SiC they differed by 0.6 and 0.7 eV (19 and 66%). In 6 cases the energy at some charge differed by over 0.1 eV, so the other charges and the levels are less sure. On 67 bindings in 14 semiconductors, r²SCAN in VASP differed by 0.024 eV (2%) on average, and at most by 0.18 eV (43%), for Cu in InP. That leaves out five in which VASP ended in another spin state, and those in which it gave no value. In 58 tests of r²SCAN, PBEsol and RPBE on small cells, these settings gave forces within 0.5% of those at 600 eV with the default cores.", "doubts": ["A charged defect's binding here includes the electrostatic potential of a charged line, which depends on the distance to the other core, and in a real crystal on its screening.", "Some of these results are doubtful; see the notes after them."], "charge": {"at_the_core": -1, "in_the_perfect_crystal": -1}, "binding_energy_eV": {"r²SCAN": -0.04, "HSE06": -0.06, "dielectric-dependent r²SCAN hybrid": -0.04}, "agreement": "All find repulsion. They span 0.02 eV, or 43% of their mean size.", "by_charge": {"+3": {"r²SCAN at the core": "4 As at 2.18–2.20 Å, 0.0 μB, but not stable while the clean core is neutral, so the core itself may hold these carriers", "r²SCAN in the perfect crystal": "not calculated"}, "+1": {"r²SCAN at the core": "3 As at 2.15–2.17 Å, 0.0 μB", "r²SCAN in the perfect crystal": "leaves holes in a band"}, "0": {"r²SCAN at the core": "4 As at 2.18–2.23 Å, 1.0 μB", "r²SCAN in the perfect crystal": "leaves holes in a band"}, "−1": {"r²SCAN at the core": "4 As at 2.21–2.50 Å, 0.0 μB", "r²SCAN in the perfect crystal": "4 As at 2.29 Å, 0.0 μB", "binding_eV": {"r²SCAN": -0.04, "HSE06": -0.06}}}, "charge_levels": {"about": "Transitions between the charges that count, in eV above the perfect crystal's valence edge, so with no shallow, hydrogen-like ones. HSE06 has only the charges that r²SCAN makes stable in or near its gap, at the core or in the crystal. The core's are given only within the window in which the clean core stays neutral, as judged by the clean array's bands and by opening a bond to trap two carriers.", "r²SCAN": {"crystal's_gap": 0.96, "in_the_perfect_crystal": "none found", "window": [0.24, 0.37], "at_the_core": {"+1/−1": 0.3}, "binding_eV_with_the_Fermi_level_at_the_window's_ends": [0.08, -0.04]}, "HSE06": {"crystal's_gap": 1.36, "in_the_perfect_crystal": "none found", "window": [0.28, 0.69], "at_the_core": {"+1/−1": 0.55}, "binding_eV_with_the_Fermi_level_at_the_window's_ends": [0.48, -0.06]}}, "by_place": {"about": "r²SCAN's binding at each unlike place that it relaxed, with the charge −1 there and in the perfect crystal. It leaves out 1 where the defect didn't hold that charge or the other dislocation changed, which may be lower. ", "columns": ["x from the core's middle (Å)", "y", "the clean site's volume (% over the crystal's)", "nearest atoms", "binding (eV)"], "rows": [[-10.1, 7.5, 0.0, "4 As at 2.25–2.32 Å", 0.04, "between the dislocations"], [-9.1, -1.2, 1.5, "4 As at 2.21–2.50 Å", -0.04], [5.2, -1.3, 1.5, "4 As at 2.21–2.52 Å", -0.23], [0.0, -4.4, -10.6, "4 As at 2.19–2.23 Å", -0.28], [0.0, 4.2, 11.0, "4 As at 2.36–2.44 Å", -0.44], [1.4, -1.7, 1.9, "3 As + 1 Ga at 2.21–2.30 Å", -0.74]]}, "structures_in_r²SCAN": {"about": "Of the main states. Atoms are given in Å from the guest, with z along the line, and at the core y normal to {001}. The crystal's nearest neighbours are 2.45 Å apart. A Löwdin charge depends on its basis, and suits only a comparison of the two places.", "clean_core": {"period_ang": 4.01, "in_8.02_ang_of_line": {"rings_of_3_4_5_or_7_atoms": {"5": 4, "7": 4}, "atoms_without_their_four_usual_neighbours": {"Ga bonded to 3 As and 1 Ga": 4}}, "shortest_and_longest_bonds_ang": {"Ga–As": [2.37, 2.71], "Ga–Ga": [2.43, 2.44]}, "least_and_greatest_bond_angle_deg": [98, 133]}, "at_the_core": {"ang_from_the_core's_middle": 9.2, "side": "the extra half-plane's (compressed)", "clean_site's_Voronoi_volume_percent_over_the_crystal's": 1.5, "clean_site's_neighbours": {"As": 4}, "electron's_potential_energy_at_the_clean_site_over_the_far_atoms'_eV": -0.02, "nearest_atoms": "4 As at 2.21–2.50 Å", "ang_off_its_site": 0.07, "host_atoms_that_moved_over_0.3_bonds": 0, "Lowdin_charge_e": 1.36, "moment_added_to_the_cell_muB": 0.0, "charge_correction_eV": 0.05, "atoms": ["Be 0.00 0.00 0.00", "As -1.70 1.41 0.00", "As -0.29 -1.29 1.88", "As -0.29 -1.29 -1.88", "As 2.07 1.41 0.00", "Ga -1.43 2.88 1.96", "Ga -1.43 2.88 -1.96", "Ga 1.55 -2.81 1.99", "Ga 1.55 -2.81 -1.99", "Ga -3.90 0.11 0.00", "Ga 0.05 0.00 3.95", "Ga 0.05 0.00 -3.95", "Ga 4.01 -0.01 0.00", "Ga -2.32 -2.78 2.00", "Ga -2.32 -2.78 -2.00", "Ga 2.56 2.83 -1.95", "Ga 2.56 2.83 1.95", "As 3.63 -1.44 2.00", "As 3.63 -1.44 -2.00"]}, "in_the_perfect_crystal": {"nearest_atoms": "4 As at 2.29 Å", "ang_off_its_site": 0.0, "host_atoms_that_moved_over_0.3_bonds": 0, "Lowdin_charge_e": 1.36, "moment_added_to_the_cell_muB": 0.0, "charge_correction_eV": 0.05, "atoms": ["Be 0.00 0.00 0.00", "As 0.00 2.29 0.00", "As -2.16 -0.76 0.00", "As 1.08 -0.76 -1.87", "As 1.08 -0.76 1.87", "Ga -3.42 -0.02 -1.95", "Ga -1.12 3.23 -1.95", "Ga -2.30 -3.20 0.00", "Ga -3.42 -0.02 1.96", "Ga -1.12 3.24 1.96", "Ga 1.15 -3.20 -1.99", "Ga 1.15 -3.20 1.99", "Ga 2.26 3.24 0.00", "Ga 3.41 -0.02 -1.99", "Ga 3.41 -0.02 1.99", "Ga 0.03 -0.02 -3.95", "Ga 0.03 -0.02 3.95"]}}, "notes_on_the_results": {"doubts": ["The defect is hardly bound or is repelled, so the value is only that of the best place tried, 9 Å from the core's middle, and would tend to zero farther out.", "In r²SCAN the clean cell would itself take up charge at that Fermi level, so the neutral line isn't the true reference there.", "So whatever happens over about 5 Å from a core may owe more to the cell than to a lone dislocation."]}, "run_times": ["r²SCAN relaxation of the host alone in the dipole's cell, with a search for lower electronic states, in our DFT code (560 atoms): 49 s on one H200.", "a search of a defect's sites and shapes, with the learned potential PET-MAD, 2 runs (560 to 576 atoms): 124 to 231 s each on 16 vCPUs (Intel Xeon).", "r²SCAN relaxation of the defect in the dipole's cell, with a search for lower electronic states, in our DFT code, 19 runs (560 atoms): 44 to 136 s each on one H100.", "relaxations with a learned potential, and not DFT, 7 runs (560 to 576 atoms): 4 to 6 s each on one shared H100.", "HSE06 single point of the defect in the dipole's cell, with a search for lower electronic states, in our DFT code, 3 runs (560 atoms): 91 to 92 s each on one H100.", "HSE06 single point of the host alone in the dipole's cell, with a search for lower electronic states, in our DFT code (560 atoms): 83 s on one H200.", "r²SCAN relaxation of carriers that the clean core traps, in the dipole's cell, with a search for lower electronic states, in our DFT code, 2 runs (560 atoms): 45 to 52 s each on one H200.", "HSE06 single point of carriers that the clean core traps, in the dipole's cell, with a search for lower electronic states, in our DFT code (560 atoms): 82 s on one H200.", "dielectric-dependent r²SCAN hybrid single point of the defect in the dipole's cell, with a search for lower electronic states, in our DFT code (560 atoms): 118 s on one H100.", "dielectric-dependent r²SCAN hybrid single point of the host alone in the dipole's cell, with a search for lower electronic states, in our DFT code (560 atoms): 116 s on one H200.", "r²SCAN relaxation of the host alone in the perfect supercell, with a search for lower electronic states, in our DFT code (576 atoms): 41 s on one H100.", "r²SCAN relaxation of the defect in the perfect supercell, with a search for lower electronic states, in our DFT code, 3 runs (576 atoms): 48 to 88 s each on one H200.", "HSE06 single point of the defect in the perfect supercell, with a search for lower electronic states, in our DFT code (576 atoms): 93 s on one H200.", "HSE06 single point of the host alone in the perfect supercell, with a search for lower electronic states, in our DFT code (576 atoms): 87 s on one H200.", "dielectric-dependent r²SCAN hybrid single point of the defect in the perfect supercell, with a search for lower electronic states, in our DFT code (576 atoms): 117 s on one H200.", "dielectric-dependent r²SCAN hybrid single point of the host alone in the perfect supercell, with a search for lower electronic states, in our DFT code (576 atoms): 114 s on one H200."]}